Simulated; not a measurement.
{"formula": "In4As3P", "space_group": "P-43m", "property": "shifts of the vibrations at Γ with pressure", "method": {"name": "harmonic modes at Γ, from force constants by displacements in r²SCAN+rVV10, in cells with 1% less and more volume, with the shape and atoms relaxed", "program": "The DFT code, with our own scripts for the modes and their slopes", "known_error": "In our tests on 14 insulators without moments, half of 62 measured slopes, all under 10 cm⁻¹ per GPa, were met within 0.4, and nine in ten within 1.1."}, "notes": ["A Grüneisen parameter is −d ln ν/d ln V, and a slope is that times the frequency over the bulk modulus, both at zero pressure and 0 K.", "In our tests, two codes' Grüneisen parameters differed by up to 0.15 for lines above 170 cm⁻¹, and mostly by up to 0.4 for those from 90 to 150, and none under 90 was compared. For a line near 90 cm⁻¹ that pressure softens fast, they were −5.9 and −4.4.", "Polar modes are taken at their transverse frequencies."], "caution": "The crystal's structure or ground state is in some doubt; see the notes after the results.", "structure": {"cell": {"a": 6.032}, "sites": [["In", "4e", 0.246, 0.246, 0.246], ["As", "3c", 0, 0.5, 0.5], ["P", "1a", 0, 0, 0]], "relaxed_in": "r²SCAN+rVV10", "starting_structure": "an ordered model of a disordered alloy, made by putting other elements into a structure from the Materials Project or the Crystallography Open Database and relaxing it with the learned potential PET-OMat"}, "values": {"highest_mode_slope_cm-1_per_GPa": 6.8, "highest_mode_gruneisen_parameter": 1.42, "least_gruneisen_parameter_of_modes_from_50_cm-1": -2.2, "modes": [{"frequency_cm-1": 53, "symmetry": "T1", "allowed_in": "neither Raman nor infrared", "gruneisen_parameter": -2.2, "slope_cm-1_per_GPa": -1.9, "kinetic_energy_and_motion": "In 70%, As 30%"}, {"frequency_cm-1": 57, "symmetry": "T2", "allowed_in": "Raman and infrared", "gruneisen_parameter": -1.9, "slope_cm-1_per_GPa": -1.8, "kinetic_energy_and_motion": "In 78%, As 16%"}, {"frequency_cm-1": 171, "symmetry": "A1", "allowed_in": "Raman", "gruneisen_parameter": 1.11, "slope_cm-1_per_GPa": 3.0, "kinetic_energy_and_motion": "In 100%"}, {"frequency_cm-1": 173, "symmetry": "E", "allowed_in": "Raman", "gruneisen_parameter": 1.05, "slope_cm-1_per_GPa": 2.9, "kinetic_energy_and_motion": "In 100%"}, {"frequency_cm-1": 207, "symmetry": "T2", "allowed_in": "Raman and infrared", "gruneisen_parameter": 1.35, "slope_cm-1_per_GPa": 4.5, "kinetic_energy_and_motion": "As 89%; stretches In–As"}, {"frequency_cm-1": 216, "symmetry": "T2", "allowed_in": "Raman and infrared", "gruneisen_parameter": 1.37, "slope_cm-1_per_GPa": 4.7, "kinetic_energy_and_motion": "As 63%, In 37%; stretches In–As"}, {"frequency_cm-1": 219, "symmetry": "T1", "allowed_in": "neither Raman nor infrared", "gruneisen_parameter": 1.64, "slope_cm-1_per_GPa": 5.7, "kinetic_energy_and_motion": "As 70%, In 30%; stretches In–As"}, {"frequency_cm-1": 303, "symmetry": "T2", "allowed_in": "Raman and infrared", "gruneisen_parameter": 1.42, "slope_cm-1_per_GPa": 6.8, "kinetic_energy_and_motion": "P 89%; stretches In–P"}], "bulk_modulus_GPa": 63}, "ground_state": {"method": "r²SCAN+rVV10", "program": "dft", "energy_above_hull_meV_per_atom": 3, "magnetic_order": "none"}, "notes_on_the_results": {"notes": ["A separate calculation of its harmonic spectrum, by frozen waves, found no imaginary mode at its own wavevectors.", "The remaining notes are on the crystal's structure and ground state.", "In r²SCAN+rVV10, a gap as narrow as this crystal's is often half the real one, or less."]}, "run_times": {"this_property": ["r²SCAN+rVV10 relaxation in a fixed cell, 3 runs (8 atoms, 256 k-points, 1 step): 5 to 6 s each on 16 vCPUs (AMD EPYC), summing to 16 s.", "r²SCAN+rVV10 finite-difference Γ-point phonons with their ground state, 4 runs (8 atoms): from 45 s (256 k-points) to 96 s (686 k-points) on 16 vCPUs (AMD EPYC), summing to 5.3 min.", "Together these used 89 vCPU-minutes."]}}